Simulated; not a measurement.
{"material": "amorphous SiO₂/largely crystalline HfO₂ with an oxide layer of 75% Lu and 25% Zr", "family": "dipole layers between amorphous silica and largely crystalline hafnia", "design": {"dopant": "Lu", "codopant": "Zr", "share": 25}, "added_cations_1e14_per_cm2": {"Lu": 5.44, "Zr": 1.81}, "method": "Learned potentials made this structure. NEP89 quenched the two films, and PET-MAD relaxed them, and then, with every mass set to 25 u, melted the middle of the stack at 5000 K, held it at 3200 K for 4.5 ps, cooled it to 1400 K in 9 ps and then to 100 K, and relaxed it. r²SCAN at 500 eV (PAW, Γ point, dipole correction) then relaxed it for up to 12 steps, towards 0.12 eV/Å. Atoms tagged 0 stayed where the potentials put them, and those tagged 2 moved as one body. The undoped stacks' and crystalline oxides' values were calculated beforehand in the DFT code, with the same PAW files. A threshold shift is the vacuum step of a blank, which is the same stack with a layer of HfO₂, less this stack's.", "check_against_measurements": "This method missed its check: for six elements, differences between mean shifts were 0.32 V off, where 0.25 was allowed and predicting no change gives 0.44. That supports a large change's direction, and not its size. The other quantities are unchecked. No measured shift was compared for Lu. No measured shift was compared for Zr.", "limits": "There is no silicon channel, gate metal or fixed charge, and the layer was put at the interface by hand. The potentials have no explicit long-range electrostatics. PET-MAD's energies favour large dipoles more than r²SCAN's do, so it probably exaggerates differences between layers. The slab's free faces can set its gap. The melt's height is fixed by an assumed volume for each oxide, which the added thickness mostly repeats.", "note": "This is one small glass. Its step scatters from glass to glass by 0.6 to 1.2 V, depending on the layer, so only the mean of many is a prediction. A state's shares are as the DFT code divides it among the atoms, and another division would give other shares.", "zero_of_the_shifts": "The blank only adds HfO₂ to HfO₂, which should shift nothing, yet its vacuum step lies 0.26 ± 0.05 V from that of the stack with no layer, for an unknown cause. So the zero of these shifts is unsure by about that much, and those from the blank were mostly more negative than the measured ones. This layer's mean shift is negative from the blank and positive from the stack with no layer, so the calculation doesn't show which way it moves a threshold.", "threshold_shift_of_all_cells_V": {"mean": -0.255, "standard_error": 0.071, "cells": 127, "mean_from_the_stack_with_no_layer": 0.009}, "r2SCAN": {"vacuum_step_hafnia_less_silica_eV": -1.898, "slab_gap_eV": 3.892, "highest_filled_state_shares": {"O": 0.85, "Si": 0.01, "Hf": 0.01, "Lu": 0.13, "Zr": 0.0}, "lowest_empty_state_shares": {"O": 0.4, "Si": 0.0, "Hf": 0.6, "Lu": 0.01, "Zr": 0.0}, "threshold_shift_V": 0.9, "largest_force_left_eV_per_angstrom": 0.596, "dopants": {"Lu": {"effective_coordination_number": 5.15, "oxygen_bond_angstrom": 2.189, "share_of_its_oxygens_on_Si": 0.44, "share_of_its_oxygens_on_Hf": 0.52}, "Zr": {"effective_coordination_number": 5.31, "oxygen_bond_angstrom": 2.083, "share_of_its_oxygens_on_Si": 0.55, "share_of_its_oxygens_on_Hf": 0.36}}, "Si_O_Si_bridges": 41, "oxygens_on_one_Si": 14, "O_O_bonds": 0}, "structure_from_the_learned_potentials": {"cell_angstrom": [10.5, 10.5, 29.0], "elements": "O O Si Si Si Si O Si O O O Si O O O O O O O O Si Si Si Si O O O O O O O Si O O O O O O Si O Si O O O Si Si Si Si O O Si Si Si O O O Si O O O O O O Si Si Si O O O O O O Hf O O O Hf O Hf O O Hf Hf O Hf O O O O Hf O Hf Hf O O O O O O O O O O O O O O O O Hf O O Hf Hf O Hf O O O O Hf Hf Hf O Hf Hf Hf Hf O O O O O O Hf O O O O Hf Hf O O Hf Lu O O O O O Zr Zr Lu O Lu Lu O O Lu Lu O O O O O", "tags": "010000111110011101010010010000100010011011011011111011111011000100110000112111222221222122211122112221212111111212222112121212211211222112112121111111111111111111111", "positions_angstrom": [[1.488, 1.186, 6.996], [3.612, 1.462, 9.923], [5.208, 3.607, 6.34], [2.001, 6.512, 8.561], [0.108, 1.765, 7.691], [2.524, 10.424, 6.77], [8.61, 5.135, 11.583], [9.865, 0.019, 12.18], [1.632, 8.684, 15.228], [5.556, 1.029, 11.602], [8.543, 0.356, 13.064], [10.142, 4.735, 7.991], [2.964, 9.984, 8.289], [0.326, 1.298, 11.934], [4.564, 9.537, 10.257], [5.03, 9.277, 12.863], [0.076, 7.246, 5.197], [8.943, 6.964, 13.152], [6.92, 10.474, 6.209], [2.512, 8.092, 12.507], [5.449, 0.636, 6.543], [6.545, 5.991, 6.482], [4.198, 4.84, 11.646], [3.738, 6.014, 6.205], [5.057, 3.62, 7.957], [6.721, 3.926, 10.006], [7.717, 6.801, 5.726], [5.443, 2.107, 5.864], [2.614, 6.814, 5.373], [1.752, 9.341, 5.839], [2.327, 7.155, 9.985], [5.653, 4.68, 9.02], [9.348, 0.839, 7.182], [1.266, 7.563, 7.565], [6.994, 9.338, 10.966], [9.539, 5.99, 7.17], [3.376, 6.123, 7.79], [3.056, 0.967, 12.528], [8.266, 4.041, 10.424], [9.103, 8.836, 6.312], [5.577, 9.872, 11.49], [0.333, 1.861, 9.297], [10.342, 3.314, 7.21], [0.348, 9.558, 13.012], [8.128, 1.396, 14.341], [9.23, 7.217, 6.126], [4.072, 1.668, 11.464], [1.592, 7.174, 15.913], [4.577, 5.21, 10.108], [9.067, 4.53, 9.134], [0.033, 2.444, 10.801], [4.172, 0.146, 9.168], [1.995, 6.909, 11.559], [8.22, 2.962, 13.976], [8.719, 7.538, 10.357], [9.449, 10.002, 10.678], [9.282, 6.643, 11.612], [7.96, 9.428, 8.406], [0.893, 3.61, 11.45], [8.898, 2.634, 10.86], [6.523, 4.466, 5.914], [3.907, 4.44, 5.777], [3.986, 0.092, 6.023], [8.271, 9.091, 10.016], [1.427, 7.761, 5.948], [8.323, 10.082, 6.98], [5.208, 5.182, 12.814], [3.843, 3.236, 11.76], [5.176, 6.732, 6.015], [1.083, 5.178, 8.601], [6.45, 5.825, 8.133], [5.37, 0.556, 8.162], [7.374, 1.517, 19.544], [3.763, 0.396, 17.991], [7.362, 4.272, 21.981], [0.469, 5.239, 18.17], [7.609, 7.214, 19.783], [7.451, 3.384, 18.847], [7.363, 8.053, 23.36], [0.367, 6.806, 21.778], [3.862, 4.278, 21.99], [5.613, 5.388, 22.264], [3.861, 8.056, 23.366], [1.941, 8.146, 19.93], [5.613, 0.144, 22.272], [0.363, 4.277, 21.99], [9.112, 1.507, 23.753], [9.121, 0.686, 20.09], [2.112, 1.512, 23.76], [3.862, 2.808, 23.384], [5.613, 1.509, 23.75], [0.411, 6.836, 19.556], [9.033, 4.547, 18.077], [4.309, 3.078, 18.616], [2.113, 9.204, 23.797], [2.112, 3.956, 23.803], [1.932, 2.805, 19.762], [1.881, 1.089, 14.88], [9.109, 3.952, 23.802], [0.365, 9.531, 21.98], [3.855, 1.559, 21.797], [3.739, 5.609, 18.171], [2.111, 6.762, 23.743], [6.977, 0.521, 17.961], [7.361, 1.554, 21.795], [9.343, 8.08, 19.448], [10.016, 2.707, 18.059], [9.151, 5.531, 20.05], [8.6, 5.104, 16.179], [5.544, 9.645, 18.251], [2.906, 6.304, 15.596], [3.85, 6.807, 21.78], [7.087, 6.756, 16.107], [0.364, 8.054, 23.365], [5.615, 9.2, 23.792], [2.113, 0.15, 22.278], [7.363, 9.527, 21.974], [2.065, 0.255, 20.068], [0.283, 6.508, 15.222], [3.861, 9.531, 21.98], [2.139, 9.384, 18.349], [0.362, 2.807, 23.385], [3.688, 1.582, 19.683], [9.114, 6.757, 23.732], [0.387, 1.46, 19.466], [9.112, 5.388, 22.264], [2.112, 5.394, 22.269], [3.788, 6.911, 19.695], [5.534, 0.682, 20.116], [5.616, 3.954, 23.803], [9.322, 1.035, 15.434], [8.098, 8.302, 15.372], [5.611, 6.76, 23.731], [0.364, 1.559, 21.797], [7.362, 2.805, 23.381], [5.768, 4.967, 16.225], [6.094, 8.474, 19.741], [9.111, 9.197, 23.79], [5.561, 5.797, 20.143], [0.455, 1.877, 16.115], [9.114, 0.144, 22.273], [7.407, 6.114, 18.134], [7.361, 6.801, 21.776], [2.287, 4.236, 18.366], [1.925, 2.837, 13.246], [0.43, 3.389, 14.737], [1.282, 7.655, 17.511], [0.401, 6.606, 11.579], [2.776, 5.546, 12.045], [6.12, 8.4, 16.894], [4.497, 5.363, 14.732], [2.717, 9.708, 13.725], [3.73, 1.698, 15.864], [0.805, 0.387, 17.784], [6.071, 9.329, 14.761], [5.693, 4.627, 18.309], [3.649, 3.42, 14.584], [6.693, 0.852, 14.836], [9.935, 8.319, 14.465], [9.35, 4.69, 14.21], [3.868, 8.39, 18.334], [2.158, 5.592, 20.149], [2.169, 2.841, 16.955], [4.081, 10.141, 15.181], [5.752, 7.034, 14.686]]}, "structure_after_r2SCAN": {"cell_angstrom": [10.5, 10.5, 29.0], "elements": "O O Si Si Si Si O Si O O O Si O O O O O O O O Si Si Si Si O O O O O O O Si O O O O O O Si O Si O O O Si Si Si Si O O Si Si Si O O O Si O O O O O O Si Si Si O O O O O O Hf O O O Hf O Hf O O Hf Hf O Hf O O O O Hf O Hf Hf O O O O O O O O O O O O O O O O Hf O O Hf Hf O Hf O O O O Hf Hf Hf O Hf Hf Hf Hf O O O O O O Hf O O O O Hf Hf O O Hf Lu O O O O O Zr Zr Lu O Lu Lu O O Lu Lu O O O O O", "tags": "010000111110011101010010010000100010011011011011111011111011000100110000112111222221222122211122112221212111111212222112121212211211222112112121111111111111111111111", "positions_angstrom": [[1.488, 1.186, 6.996], [3.614, 1.421, 9.974], [5.208, 3.607, 6.34], [2.001, 6.512, 8.561], [0.108, 1.765, 7.691], [2.524, 10.424, 6.77], [8.553, 5.204, 11.696], [9.87, -0.148, 12.044], [1.319, 8.531, 15.407], [5.523, 0.88, 11.678], [8.465, 0.154, 12.794], [10.142, 4.735, 7.991], [2.964, 9.984, 8.289], [0.259, 1.192, 11.852], [4.591, 9.485, 10.189], [5.201, 8.916, 12.68], [0.076, 7.246, 5.197], [8.667, 7.651, 12.682], [6.92, 10.474, 6.209], [2.424, 7.929, 12.594], [5.449, 0.636, 6.543], [6.545, 5.991, 6.482], [4.138, 4.715, 11.661], [3.738, 6.014, 6.205], [5.057, 3.62, 7.957], [6.746, 3.979, 10.014], [7.717, 6.801, 5.726], [5.443, 2.107, 5.864], [2.614, 6.814, 5.373], [1.752, 9.341, 5.839], [2.275, 7.106, 10.024], [5.653, 4.68, 9.02], [9.348, 0.839, 7.182], [1.266, 7.563, 7.565], [7.056, 9.292, 10.82], [9.539, 5.99, 7.17], [3.376, 6.123, 7.79], [2.987, 0.793, 12.534], [8.272, 4.107, 10.472], [9.103, 8.836, 6.312], [5.644, 9.737, 11.406], [0.268, 1.854, 9.298], [10.342, 3.314, 7.21], [0.31, 9.494, 13.033], [7.974, 1.033, 14.13], [9.23, 7.217, 6.126], [4.045, 1.532, 11.536], [0.982, 6.914, 15.697], [4.552, 5.124, 10.144], [9.136, 4.562, 9.215], [-0.043, 2.407, 10.793], [4.172, 0.146, 9.168], [1.91, 6.793, 11.578], [8.13, 2.615, 13.963], [8.745, 7.387, 10.048], [9.584, 9.786, 10.554], [9.211, 6.754, 11.492], [7.96, 9.428, 8.406], [0.814, 3.542, 11.493], [8.844, 2.675, 10.926], [6.523, 4.466, 5.914], [3.907, 4.44, 5.777], [3.986, 0.092, 6.023], [8.322, 8.972, 9.917], [1.427, 7.761, 5.948], [8.323, 10.082, 6.98], [5.042, 5.078, 12.926], [3.798, 3.109, 11.824], [5.176, 6.732, 6.015], [1.083, 5.178, 8.601], [6.45, 5.825, 8.133], [5.37, 0.556, 8.162], [6.77, 1.026, 19.192], [3.17, -0.114, 17.762], [6.77, 3.886, 21.657], [-0.136, 4.94, 17.871], [6.821, 6.815, 19.403], [6.968, 2.838, 18.484], [6.771, 7.667, 23.036], [-0.225, 6.42, 21.455], [3.27, 3.892, 21.667], [5.021, 5.003, 21.94], [3.269, 7.67, 23.042], [1.43, 7.776, 19.525], [5.021, -0.241, 21.949], [-0.229, 3.891, 21.666], [8.52, 1.121, 23.429], [8.549, 0.291, 19.744], [1.52, 1.126, 23.436], [3.27, 2.422, 23.06], [5.021, 1.123, 23.427], [-0.228, 6.537, 19.282], [8.494, 4.13, 17.848], [4.134, 2.299, 18.128], [1.521, 8.818, 23.473], [1.52, 3.571, 23.48], [1.461, 2.444, 19.506], [1.589, 0.858, 14.781], [8.517, 3.566, 23.478], [-0.227, 9.145, 21.657], [3.263, 1.173, 21.473], [3.195, 5.063, 17.958], [1.519, 6.376, 23.42], [6.337, -0.062, 17.666], [6.769, 1.168, 21.471], [8.607, 7.658, 19.251], [9.649, 2.374, 17.779], [8.612, 5.101, 19.767], [8.201, 4.824, 15.934], [4.88, 9.132, 18.172], [2.195, 5.899, 15.464], [3.258, 6.421, 21.456], [6.636, 6.362, 16.05], [-0.228, 7.668, 23.041], [5.023, 8.814, 23.468], [1.521, -0.236, 21.954], [6.771, 9.141, 21.65], [1.491, -0.126, 19.776], [-0.286, 6.502, 14.783], [3.269, 9.145, 21.657], [1.574, 8.954, 17.871], [-0.23, 2.421, 23.061], [3.107, 1.17, 19.368], [8.522, 6.371, 23.408], [-0.144, 1.056, 19.212], [8.52, 5.002, 21.94], [1.52, 5.008, 21.945], [3.266, 6.556, 19.369], [4.945, 0.151, 19.824], [5.024, 3.568, 23.479], [9.146, 0.426, 15.175], [7.554, 7.894, 15.199], [5.019, 6.374, 23.407], [-0.228, 1.173, 21.474], [6.77, 2.419, 23.057], [5.346, 4.61, 16.016], [5.042, 7.905, 19.75], [8.519, 8.812, 23.466], [5.012, 5.32, 19.836], [0.109, 1.577, 15.927], [8.522, -0.242, 21.95], [6.9, 5.457, 17.946], [6.769, 6.415, 21.453], [1.567, 3.942, 18.136], [1.758, 2.612, 13.216], [0.192, 3.189, 14.671], [0.486, 7.261, 17.268], [0.316, 6.518, 11.612], [2.699, 5.422, 12.038], [6.138, 7.75, 17.47], [3.979, 5.189, 14.688], [2.34, 9.581, 13.732], [3.474, 1.456, 15.898], [0.283, 0.027, 17.514], [5.738, 9.064, 14.644], [5.158, 4.117, 18.054], [3.326, 3.202, 14.611], [6.551, 0.503, 14.587], [9.394, 8.518, 14.433], [9.133, 4.443, 14.059], [3.307, 7.856, 17.79], [1.528, 5.239, 19.85], [1.785, 2.412, 16.868], [3.819, 9.932, 15.074], [5.014, 6.957, 15.03]]}, "run_times": ["melt and quench of 2 cells with the learned potential PET-MAD, 64 runs (165 atoms): 2,137 to 4,841 s each on 4 vCPUs (AMD EPYC, Intel Xeon).", "r²SCAN relaxation, 127 runs (165 atoms): 140 to 736 s each on 16 vCPUs (AMD EPYC, Intel Xeon).", "HSE06 single point, 4 runs (165 atoms): 404 to 910 s each on 16 vCPUs (AMD EPYC, Intel Xeon)."]}